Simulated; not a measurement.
{"formula": "ZnInAlO4", "space_group": "Cmcm", "property": "surface energy and band edges", "of": {"face": "(0 1 0)", "termination": "2 O, with Zn at 0.83 Å beneath it as cut"}, "method": {"name": "r²SCAN on a slab, with HSE06 for the band edges that are marked so", "program": "dft", "known_error": "In our tests on ten faces, ionisation energies were on average 0.4 eV off in HSE06 and 0.8 in r²SCAN, and up to 1.1 and 1.7 too low (MgO), and seven faces' affinities 0.3 and 0.4 eV off on average, and up to 0.9 and 1.2; the surface energy is untested."}, "notes": ["The band edges are the crystal's own, and leave out the face's states in the gap.", "The cut isn't flat, but goes round some atoms.", "The cut breaks 10.9 In–O (2.12 Å) bonds per nm², for the two new faces together.", "The slab is bare and stoichiometric. A learned potential (PET-OMat) chose its cut and starting positions, from which r²SCAN relaxed it, with its middle held. A reconstruction may have been missed.", "The remaining notes are on the crystal's structure and ground state.", "The gap of an oxide of Zn, Cd, In or tetravalent Sn in r²SCAN is often half the real one."], "values": {"surface_energy_J_per_m2": 1.3, "ionisation_energy_eV": 7.84, "electron_affinity_eV": 5.61, "ionisation_energy_hse06_eV": 8.71, "electron_affinity_hse06_eV": 5.37, "gap_at_face_eV": 1.49, "filled_surface_states_above_valence_top_eV": 0.62, "empty_surface_states_below_conduction_bottom_eV": 0.11, "tensile_surface_stress_averaged_over_directions_N_per_m": 0.7, "outer_atoms_move_out_from_slab_middle_A": {"O": -0.04}}, "structure": {"cell": {"a": 5.771, "b": 8.797, "c": 6.348}, "sites": [["Zn", "4c", 0, 0.3353, 0.25], ["In", "4a", 0, 0, 0], ["Al", "4c", 0, 0.6494, 0.25], ["O", "8f", 0, 0.2409, 0.5213], ["O", "8g", 0.2355, 0.5143, 0.25]], "relaxed_in": "r²SCAN", "starting_structure": "a calculated one from the Alexandria database", "slab": {"atoms": 70, "thickness_A": 22.0, "surface_cell": {"a": 5.77, "b": 6.35, "gamma": 90.0}}}, "ground_state": {"method": "r²SCAN", "program": "dft", "energy_above_hull_meV_per_atom": 92, "magnetic_order": "none"}, "run_times": {"this_property": ["The learned potential PET-OMat, first guess at the structure, which DFT may not use (14 atoms): 8 s on 4 vCPUs (Intel Xeon).", "The learned potential PET-OMat, screening and relaxations of candidate slabs, 3 runs (at most 128 atoms): from 2.0 min (1 face) to 14 min (13 faces) on 16 vCPUs (AMD EPYC), summing to 18 min.", "r²SCAN relaxation in a fixed cell, 6 runs (cell with vacuum): from 15 s (42 atoms, 12 k-points, 6 steps) to 35 s (84 atoms, 8 k-points, 6 steps) on 16 vCPUs (AMD EPYC), summing to 2.1 min.", "r²SCAN single point, 6 runs (cell with vacuum): from 11 s (56 atoms, 6 k-points) to 60 s (84 atoms, 12 k-points) on 16 vCPUs, summing to 2.6 min.", "r²SCAN single point, 6 runs: from 9 s (14 atoms, 80 k-points) to 39 s (42 atoms, 16 k-points, cell with vacuum) on 4 vCPUs (AMD EPYC), summing to 1.8 min.", "r²SCAN single point with band energies, 3 runs (bands at 22 k-points, cell with vacuum): from 33 s (70 atoms, 16 k-points) to 42 s (84 atoms, 12 k-points) on 16 vCPUs (AMD EPYC), summing to 1.9 min.", "r²SCAN single point with band energies, 2 runs (14 atoms, bands at 1 k-point): 5 s (64 k-points) and 5 s (48 k-points) on 4 vCPUs (AMD EPYC).", "HSE06 single point (14 atoms, 64 k-points): 12 s on 16 vCPUs (AMD EPYC).", "HSE06 single point, 3 runs (6 k-points, cell with vacuum): from 2.5 min (42 atoms) to 6.3 min (56 atoms) on 16 vCPUs (AMD EPYC), summing to 12 min.", "Together these used 10 vCPU-hours.", "These runs were for 3 cuts of its faces together."]}}